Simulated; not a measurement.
{"formula": "RbGaCr2O8", "space_group": "C2/m", "property": "point defect", "of": {"defect": "F on O's site", "site": ["O", "4i", 0.3231, 0, 0.8794]}, "method": {"name": "HSE06 supercell at one k-point, with the atoms held where r²SCAN left them after a search in PBEsol, and corrected for its size", "program": "VASP 6.6.1, with our DFT code for the band gap and the permittivities, and pydefect 0.10.1 for the correction"}, "notes": ["Charges from +1 to −1 were calculated, in a supercell of 48 atoms whose images lie 9.7 Å apart. There, at one mean-value k-point, away from Γ, VASP relaxed twelve defect structures with PBEsol, and then, with r²SCAN, the best at each charge that the defect held. A relaxation stops, often at its first step in the second functional, once it is predicted to gain under 4 meV more in the first or 8 meV in the second, and that gain is counted. One that runs out of steps may have up to 50 meV left. The size correction (after Kumagai and Oba) uses a static permittivity of 5.4 to 9.1 by axis. Of three sites it is on the one that is lowest at a charge of +1, by 0.10 and 0.20 eV in PBEsol. Its other charges were started only there, and on another site its levels may differ.", "Each charge's spin was chosen at a k-point that splits degenerate levels, and in PBEsol unless another came close there, so a higher one may be the true one. Only the nearest neighbours are listed, so longer bonds may be left out.", "In such a compound of Cr, HSE06's gap may be too wide as well as too narrow, and the levels' depths err with it.", "The remaining notes are on the crystal's structure and ground state.", "In a chromate or an alkali metal's vanadate, the gap in r²SCAN can be too wide, as four were by 15 to 23% in our tests."], "caution": "Some of these results are doubtful; see the notes after them.", "structure": {"cell": {"a": 8.59, "b": 5.442, "c": 8.035, "beta": 95.94}, "sites": [["Rb", "2a", 0, 0, 0], ["Ga", "2c", 0, 0, 0.5], ["Cr", "4i", 0.3771, 0, 0.695], ["O", "4i", 0.2278, 0, 0.5518], ["O", "4i", 0.3231, 0, 0.8794], ["O", "8j", 0.0159, 0.2491, 0.327]], "relaxed_in": "r²SCAN", "starting_structure": "a calculated one from the Materials Cloud three-dimensional crystals database, as copied in the data set Massive Atomic Diversity"}, "values": {"host_band_gap_eV": 3.76, "stable_charges": null, "transition_levels": [{"charges": "+1/0", "above_valence_band_eV": 1.88, "below_conduction_band_eV": 1.88}, {"charges": "0/-1", "above_valence_band_eV": null, "below_conduction_band_eV": null}]}, "ground_state": {"method": "r²SCAN", "program": "our DFT code", "energy_above_hull_meV_per_atom": 0, "magnetic_order": "none"}, "notes_on_the_results": {"notes": ["VASP then ran HSE06 on three of the defect's structures and on the perfect cell, with the atoms held. Those are the states that were stable in r²SCAN or might become so, and the hybrid hasn't tested any other charge. The valence-band top is the perfect cell's highest level, moved by r²SCAN's step from its k-point to the true top, and the gap of 3.8 eV is HSE06's by our DFT code.", "The study in r²SCAN has these doubts. At a charge of −1, but for the move of the conduction-band bottom to HSE06's, electrons are bound hardly more deeply than in the perfect crystal, if at all, and may lie on the host. So that charge isn't counted. Whether a charge more negative than 0 is stable isn't known, since that turns on an energy that this method can't give. The hybrid ran only on its structures, so a level beside a charge of −1 isn't settled here either.", "As the Fermi level rises through the gap, the defect's charge seems to go from +1 to 0, then −1. (+1/0) lies 1.88 eV above the valence-band top and 1.88 eV below the conduction-band bottom. (0/−1) isn't settled, and came out 3.02 eV above the valence-band top and 0.74 eV below the conduction-band bottom.", "Counting from the valence-band top, the study from r²SCAN's energies, in the same gap, has (+1/0) at 2.27 eV; (0/−1) at 3.22 eV. Not all of that study's levels are settled.", "At a charge of +1, it has 1 Cr at 1.73 Å, where O had 1 Cr at 1.60 Å. At a charge of 0, with one unpaired electron and 90% of the atoms' spin on one Cr, it has 1 Cr at 1.77 Å, where O had 1 Cr at 1.60 Å. At a charge of −1, with two unpaired electrons and 91% of the atoms' spin on one Cr, it has 1 Cr at 1.82 Å, where O had 1 Cr at 1.60 Å.", "At a charge of +1, HSE06 leaves a force of 1.3 eV/Å, net of any in the perfect cell, on an atom, so that state might gain up to some tenths of an eV by relaxing."], "on_the_method": {"known_error": "Twenty donors' levels were 0.13 eV from measured ones on average, but the eight deeper than 0.1 eV were 0.3 off and the worst 1.2."}}, "run_times": {"this_property": ["Our DFT code, r²SCAN single point (12 atoms, 48 k-points): 9 s on 4 vCPUs (Intel Xeon).", "Our DFT code, HSE06 single point with band energies (12 atoms, 63 k-points, bands at 5 k-points): 86 s on 16 vCPUs (AMD EPYC).", "Our DFT code, r²SCAN single point with band energies (12 atoms, 108 k-points, bands at 4 k-points): 12 s on 4 vCPUs (Intel Xeon).", "Our DFT code, r²SCAN DFPT Γ-point phonons, permittivity and Born charges with their ground state (12 atoms, 96 k-points, further k-points of its own for the field's response): 29 s on 16 vCPUs (AMD EPYC).", "pydefect, finite-size charge corrections, 14 runs: 1 to 3 s each on 4 vCPUs (AMD EPYC), summing to 28 s.", "Its runs, timed or not, include those on the perfect crystal, and the semilocal search for the defect's structures."]}}